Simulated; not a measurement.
{"material": "amorphous Si₆₆B₃₄ oxynitride with 59% N", "nominal_atomic_percent": {"B": 14.09, "N": 34.55, "O": 24.01, "Si": 27.35}, "how_its_cells_were_made": "The learned potential PET-MAD-S 1.6 cooled 6 melts of about 99 atoms (starting temperature 3800 to 4400 K) at 110 to 120 K/ps, with its pressure corrected to DFT's, to 45% of their starting temperature, and then to 300 K in a few ps. VASP, in r²SCAN+rVV10 without spin, then relaxed each glass's atoms and volume at 0 K. Springs kept the hot anions from pairing. So fast a quench leaves more disorder than a real glass has, and the composition may really crystallise or unmix.", "cell": "Number 5 of 6. One cell's values scatter about the glass's.", "atoms_in_the_cell": {"B": 14, "N": 36, "O": 23, "Si": 28}, "structure": {"method": "A learned potential's quench, last relaxed in r²SCAN+rVV10 by our DFT code.", "cubic_cell_side_angstrom": 10.588, "positions_angstrom": {"B": [[9.77, 8.23, 2.29], [3.19, 2.68, 5.32], [8.68, 4.77, 5.97], [0.99, 8.62, 4.29], [1.71, 2.71, 3.29], [3.8, 5.88, 1.12], [7.58, 9.43, 5.69], [9.41, 2.6, 6.21], [7.5, 6.93, 4.94], [10.11, 6.09, 0.64], [5.01, 5.95, 7.9], [8.2, 2.12, 10.52], [4.16, 10.54, 9.92], [1.35, 6.25, 5.28]], "N": [[9.57, 2.55, 0.25], [0.46, 2.54, 2.59], [3.99, 4.89, 7.83], [1.97, 9.69, 4.5], [6.94, 3.65, 3.33], [7.0, 2.53, 0.64], [9.42, 4.98, 7.27], [3.79, 4.67, 0.33], [8.38, 0.87, 9.67], [7.01, 10.06, 4.55], [6.39, 6.69, 3.99], [3.92, 2.38, 6.61], [4.95, 2.8, 9.27], [0.99, 7.64, 5.33], [1.35, 5.76, 6.68], [9.37, 1.6, 7.23], [8.23, 5.65, 4.91], [3.94, 9.46, 6.6], [2.18, 2.03, 4.5], [8.35, 3.36, 5.7], [5.72, 5.7, 9.19], [1.44, 0.56, 6.77], [10.08, 7.7, 7.75], [8.37, 8.79, 2.31], [5.61, 8.05, 1.71], [4.03, 5.92, 2.58], [7.78, 7.05, 8.16], [8.55, 1.18, 2.71], [3.64, 0.4, 8.66], [2.58, 3.66, 2.62], [5.33, 8.38, 9.26], [6.21, 0.76, 2.57], [3.57, 4.07, 4.99], [7.94, 9.84, 7.1], [8.01, 8.07, 5.6], [5.11, 6.94, 6.91]], "O": [[6.05, 1.88, 5.08], [4.09, 8.07, 4.16], [3.59, 7.05, 0.42], [9.83, 5.92, 9.89], [1.95, 8.61, 7.9], [1.71, 5.69, 4.1], [7.5, 7.55, 0.0], [6.37, 1.27, 7.71], [10.55, 4.98, 1.32], [3.58, 9.61, 0.17], [0.14, 8.56, 3.2], [0.09, 3.19, 5.87], [10.53, 0.55, 4.2], [5.41, 0.41, 10.3], [0.53, 0.74, 9.22], [4.27, 0.13, 4.35], [0.95, 3.16, 8.12], [4.16, 2.15, 1.12], [7.75, 6.03, 1.98], [1.63, 3.04, 0.27], [10.05, 7.31, 1.29], [5.97, 4.26, 6.04], [10.49, 0.24, 1.23]], "Si": [[5.01, 7.23, 3.15], [9.29, 6.28, 8.4], [4.57, 4.45, 9.39], [1.01, 7.52, 7.05], [6.82, 3.27, 5.06], [2.61, 10.11, 7.55], [5.77, 0.59, 4.19], [1.36, 0.61, 5.02], [8.55, 8.24, 7.22], [3.06, 4.91, 3.61], [4.78, 8.35, 7.61], [10.21, 1.08, 2.68], [0.44, 4.32, 7.05], [4.74, 1.66, 7.95], [4.4, 4.06, 6.45], [7.35, 5.33, 3.41], [0.45, 1.58, 7.81], [10.0, 0.92, 10.38], [7.19, 2.19, 2.33], [7.3, 7.61, 1.59], [3.04, 3.32, 1.05], [0.23, 3.39, 1.08], [3.58, 9.38, 4.91], [4.56, 8.33, 0.29], [6.6, 7.13, 9.32], [7.65, 10.29, 2.94], [7.94, 0.77, 7.96], [5.44, 1.98, 0.11]]}}, "density": {"method": "The volume that VASP's r²SCAN+rVV10 gave after the learned potential's quench.", "known_error": "It was 4% from the measured density (root mean square) in 45 oxide glasses and dense films.", "g_per_cm3": 2.53}, "thermal_conductivity": {"method": "Calculated by the harmonic theory of Allen and Feldman, in r²SCAN+rVV10 without spin, by our plane-wave PAW DFT code. That relaxed the cell's atoms again at its volume, to 0.003 eV/Å, and found its force constants by perturbation theory, at 500 eV and Γ. They were interpolated to 4×4×4 wavevectors, with the long-ranged forces of the Born charges. A mode's diffusivity sums its couplings to the others by the heat flux, and we gave that sum's delta function a Gaussian's standard deviation of 2 meV, which is four spacings of the lower half of the modes. The modes have Bose–Einstein statistics, and the structure is frozen at every temperature. Anharmonicity, the long free paths of sound waves, any electrons' heat and a film's interfaces are left out.", "known_error": "It usually reads low, and it failed its check on films. For about 55 bulk oxide glasses at room temperature, it gave a median 0.8 of the measured value, and 0.65 to 1.1 for eight in ten. About a quarter of those were measured as diffusivities, which we multiplied by our own heat capacities. For 19 oxide and nitride films the median was 0.8 too, but that range was 0.5 to 1.6, and it predicted the changes between one laboratory's films no better than assuming none. In–Zn and In–Ga–Zn oxides read 0.45 to 0.75, and no oxide of Hf or Zr could be checked. Other temperatures are nearly unchecked, and the cold values can be much lower still, as Si₃N₄'s was at 100 K.", "at_300_k_w_per_m_k": 1.04, "along_x_y_and_z_at_300_k_w_per_m_k": [0.931, 1.08, 1.12], "by_temperature_w_per_m_k": {"100 K": 0.422, "150 K": 0.643, "200 K": 0.812, "250 K": 0.943, "300 K": 1.04, "400 K": 1.19, "500 K": 1.28, "600 K": 1.34}}, "dielectric_response": {"method": "Perturbation theory in r²SCAN+rVV10 by our DFT code, on a shifted 2×2×2 mesh, with the ions' part from the harmonic modes at Γ. One soft mode can dominate that part in a cell.", "known_error": "These weren't themselves checked against measurements. In 356 oxide cells both constants were a median 2% above those of a method in VASP, whose static constant erred by about 25% against measured oxides. That one was 1.6 to 1.8 times too high for five of nine films with much La or Zr, and only 0.4 to 0.6 of the four highest measured constants, those of Nb₂O₅, SrTa₂O₆, LaLuO₃ and a bismuth borate.", "electronic_dielectric_constant": 3.15, "static_dielectric_constant": 5.63, "mean_born_charges_e": {"B": 2.12, "N": -2.13, "O": -1.84, "Si": 3.19}}, "run_times": ["r²SCAN+rVV10 relaxation, perturbation theory with a field and Allen–Feldman sums in our DFT code (101 atoms): 414 s on 16 vCPUs (AMD EPYC)."]}